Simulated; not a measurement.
{"subject": "A step of wet etching: the Si–N bond of Si(NH₂)₂(OH)–NHSiH₃, attacked in water by water, helped by H₂PO₄⁻, with 3 further water molecules", "context": "The cluster is a free molecule that stands for one site of silicon nitride, with no lattice to hold it. The etchant is met in phosphate buffers. Clusters and etchants are crossed systematically, so this needn't be a workable etch, and one step's rate isn't a film's etch rate.", "cluster_smiles": "N[Si:1](N)(O)[NH:2][SiH3]", "etchant_smiles": "[OH2:3].[O-]P(O)(O)=O", "numbered_atoms": "1 is the centre, 2 leaves it, and 3 or an atom like it attacks. Protons on N, O, S and halogens are free to move, so the names are of the starting forms.", "total_charge": -1, "method": {"search": "A learned potential (OrbMol-v2), with a correction for the solvent that we fitted to DFT, searched at random for the complexes, intermediates and saddles, with protons passing directly or by way of the other molecules. It kept only paths on which the named etchant breaks the named bond, though a water may bind the centre too, and which leave the cluster's other bonds whole. So an attack by another of the molecules, on another bond or on a capping group may be faster. Most of that search ran on a quicker network that we taught to copy the potential, which then refined the lowest. All structures are closed shells, so no path by way of radicals, or of the solid's own electrons and holes, was searched.", "structures_and_vibrations": "B3LYP-D4 in PySCF, in a C-PCM continuum of water with SMD's radii (but at least 2 Å for metals), then converged the lowest candidates, followed each saddle downhill to both its ends by relaxations in short steps, and gave the vibrations, by differences of its forces. Its basis is def2-SVP on H to F, and def2-TZVP on heavier atoms without the main groups' f functions, with diffuse functions on N, chalcogens and halogens. Every structure, vibration and energy here is from DFT or beyond. ", "energies": "Final energies are single points by PySCF, in the def2-TZVPD basis with density fitting, in SMD's continuum of water at 25 °C, with SMD18's radii for Br and I and at least 2 Å for each metal. Elements past Kr have def2's scalar-relativistic core potentials, and there is no other relativity, no spin–orbit coupling and no counterpoise correction. The second continuum is C-PCM, with 1.2 times the van der Waals radii (1.32 Å for H, and at least 2.4 Å for metals) and no surface tensions. The values in a vacuum are on the same structures. There most ions with two or more negative charges don't bind their last electrons, which only the basis holds in. CCSD(T) is a composite estimate of its basis limit in a vacuum, with ωB97M-V's solvation energy added: Hartree–Fock in quadruple zeta, MP2's correlation extrapolated from triple and quadruple zeta (both by PySCF), and Psi4's DLPNO-CCSD(T) less its local MP2 in triple zeta, with its normal cut-offs, but for a tight one on pairs and looser ones on triples. The bases are jun-cc-pV(n+d)Z for H, B to F and Al to Cl, cc-pwCVnZ for the d block, and aug-cc-pwCVnZ less its highest diffuse shell for the heavier p block, with core potentials from Cu on. The d block's outer cores and the heavier p block's d shells are correlated, and other cores are frozen. On 14 small reactions of ours, the local approximation was 0.014 eV (0.6% of their mean size) from canonical CCSD(T) on average, and at most 0.04 eV (3%), and bound every complex a little too weakly.", "charges_and_bond_orders": "Charges, Wiberg's bond orders (both in intrinsic atomic orbitals) and frontier levels are ωB97M-V's in SMD. Atoms are numbered by their lines in that point's own structure, and angles are in degrees.", "free_energies": "A free energy adds to each method's energy the zero-point and thermal terms of a rigid rotor and harmonic oscillator, with Grimme's free-rotor entropy for soft modes, at 1 mol/L. Each state is the lowest arrangement that was found for it, with no symmetry number or entropy of conformers, so values are for one bond. Changes of conformer and of hydrogen bonds, the moves of protons away from an intermediate's centre or within the reactants' and products' complexes, and a metal's uptake of water are all taken to be fast.", "barriers_and_rates": "The barrier is the largest rise in free energy along the path, from the separate reactants, their complex, or any intermediate that is reached before that rise's top. B3LYP-D4, with estimated thermal terms, judges which minima off the path are so reached. But where such a minimum seemed deep enough to raise the barrier, and its way in lay within about 30 kJ/mol of that top, ωB97M-V at 25 °C settles it for all methods. Every method's barrier is along the path that is lowest by ωB97M-V, which needn't be its own lowest. Rates are Eyring's, with no tunnelling or recrossing. The continuum is that of pure water at 25 °C at every temperature, which is a rough stand-in for a hot or concentrated bath, and its own entropy is counted in the energy. Bringing molecules together costs a gas's entropy here, so a barrier from the separate reactants probably grows too fast with temperature, by roughly 15 kJ/mol in 100 K, and these rates give no reliable activation energy."}, "known_errors": "These calculations missed their check against measurements, in every method. On 31 measured rates of molecules in water, ωB97M-V's barriers are 13 kJ/mol (17%) off on average, which is over a hundredfold in rate. It orders 49 of 53 clearly different pairs of molecules' rates rightly, but its differences are about as far off as the measured ones are large. Against 19 etch rates of Si, Ge and their compounds, each taken as one site's barrier, it's 27 kJ/mol (30%) off, and orders only 16 of 21 clear pairs rightly, so it doesn't predict selectivities. Its 22 activation energies are 30 kJ/mol (51%) too low on average. No molecule tested an oxidation, fluoride's attack on Si, or any bond of Si or Ge but Si–O, and nothing tested HfO₂, ZrO₂, a low-k film or any III–V compound but AlN. For Si–N bonds, ωB97M-V's barriers are 38 kJ/mol (40%) too low on average against six etch rates of silicon nitride, and they wrongly make it faster than silica in dilute HF. Water's own path also runs in such a bath, so a barrier above water's doesn't mean that this etchant slows the step. In our own tests, three new searches in place of the one, with an earlier and less thorough way of following them up, moved 102 barriers by 4 kJ/mol (6%) on average, 13 of them by over 10, and by at most 26. Converging and vibrating the structures again in a triple-zeta basis on every atom moved 21 smaller cases' barriers by 1.2 kJ/mol (1.4%) on average, and by at most 4. The forces leave out the grid's response. Adding it, on a finer grid, moved 34 structures' free energies by 0.3 kJ/mol on average (0.4% of a typical barrier), and by at most 3.", "separate_reactants": {"about": "The zero of every level is the cluster alone at 1 mol/L, and the etchant together with its waters at 1 mol/L, each in the continuum.", "cluster": {"centre": "Si2", "centre's_charge": 1.8, "centre's_neighbours": [{"atoms": "Si2–N5", "group": "NH(Si), which leaves", "length_ang": 1.723, "bond_order": 0.75, "charge": -1.21, "hydrogen_bonds_accepted": 0}, {"atoms": "Si2–N1", "group": "NH₂", "length_ang": 1.705, "bond_order": 0.84, "charge": -1.05, "hydrogen_bonds_accepted": 0, "angle_from_the_leaving_atom": 107}, {"atoms": "Si2–N3", "group": "NH₂", "length_ang": 1.713, "bond_order": 0.81, "charge": -1.06, "hydrogen_bonds_accepted": 0, "angle_from_the_leaving_atom": 121}, {"atoms": "Si2–O4", "group": "OH", "length_ang": 1.667, "bond_order": 0.7, "charge": -0.92, "hydrogen_bonds_accepted": 0, "angle_from_the_leaving_atom": 100}], "highest_filled_eV": -9.376, "lowest_empty_eV": 0.776}, "etchant_with_its_waters": {"molecules": "H₂PO₄⁻ + 4 H₂O", "highest_filled_eV": -10.223}}, "mechanism": "associative: the centre takes a new group, and the bond breaks afterwards", "lowest_path_found": [{"point": "the reactants' complex", "molecules": "Si₂H₁₀N₃O⁺ + HPO₄²⁻ + 4 H₂O", "free_energy_at_25_C_kJ_per_mol": {"ωB97M-V": 7.0, "PBE0-D3(BJ)": -4.0, "r²SCAN-D4": -4.7, "LC-ωPBE-D3(BJ)": 0.9, "ωB97M-V in C-PCM": 13.2}, "energy_without_thermal_terms_by_ωB97M-V_kJ_per_mol": -55.0, "centre": "Si2", "centre's_charge": 1.82, "centre's_neighbours": [{"atoms": "Si2–N5", "group": "NH(Si), which leaves", "length_ang": 1.697, "bond_order": 0.81, "charge": -1.21, "hydrogen_bonds_accepted": 0}, {"atoms": "Si2–N1", "group": "NH₃", "length_ang": 1.836, "bond_order": 0.55, "charge": -0.81, "hydrogen_bonds_accepted": 0, "angle_from_the_leaving_atom": 104}, {"atoms": "Si2–N3", "group": "NH₂", "length_ang": 1.688, "bond_order": 0.87, "charge": -1.05, "hydrogen_bonds_accepted": 0, "angle_from_the_leaving_atom": 110}, {"atoms": "Si2–O4", "group": "OH", "length_ang": 1.624, "bond_order": 0.81, "charge": -0.93, "hydrogen_bonds_accepted": 1, "angle_from_the_leaving_atom": 116}]}, {"point": "saddle 1", "what": "Between the two ends of its descents, Si2–O12 forms.", "unstable_mode_per_cm": "36i", "that_mode_mostly_changes": ["Si2–O12"], "free_energy_at_25_C_kJ_per_mol": {"ωB97M-V": 27.5, "PBE0-D3(BJ)": 23.0, "r²SCAN-D4": 19.3, "LC-ωPBE-D3(BJ)": 20.9, "ωB97M-V in C-PCM": 44.5}, "energy_without_thermal_terms_by_ωB97M-V_kJ_per_mol": -27.9, "centre": "Si2", "centre's_charge": 1.82, "centre's_neighbours": [{"atoms": "Si2–N5", "group": "NH(Si), which leaves", "length_ang": 1.696, "bond_order": 0.81, "charge": -1.2, "hydrogen_bonds_accepted": 0}, {"atoms": "Si2–N1", "group": "NH₃", "length_ang": 1.865, "bond_order": 0.51, "charge": -0.78, "hydrogen_bonds_accepted": 0, "angle_from_the_leaving_atom": 106}, {"atoms": "Si2–N3", "group": "NH₂", "length_ang": 1.689, "bond_order": 0.87, "charge": -1.05, "hydrogen_bonds_accepted": 0, "angle_from_the_leaving_atom": 112}, {"atoms": "Si2–O4", "group": "OH", "length_ang": 1.612, "bond_order": 0.84, "charge": -0.94, "hydrogen_bonds_accepted": 0, "angle_from_the_leaving_atom": 114}, {"atoms": "Si2–O12", "group": "O(P)", "length_ang": 3.294, "bond_order": 0, "charge": -1.08, "hydrogen_bonds_accepted": 1, "angle_from_the_leaving_atom": 76}], "other_imaginary_modes_counted_as_real_per_cm": ["14i"]}, {"point": "intermediate 1", "what": "an adduct", "molecules": "Si₂H₁₁PN₃O₅⁻ + 4 H₂O", "free_energy_at_25_C_kJ_per_mol": {"ωB97M-V": -31.2, "PBE0-D3(BJ)": -34.2, "r²SCAN-D4": -36.0, "LC-ωPBE-D3(BJ)": -36.8, "ωB97M-V in C-PCM": -23.7}, "energy_without_thermal_terms_by_ωB97M-V_kJ_per_mol": -104.2, "centre": "Si2", "centre's_charge": 1.76, "centre's_neighbours": [{"atoms": "Si2–N5", "group": "NH(Si), which leaves", "length_ang": 1.736, "bond_order": 0.75, "charge": -1.18, "hydrogen_bonds_accepted": 0}, {"atoms": "Si2–N1", "group": "NH₃", "length_ang": 2.021, "bond_order": 0.4, "charge": -0.77, "hydrogen_bonds_accepted": 0, "angle_from_the_leaving_atom": 89}, {"atoms": "Si2–N3", "group": "NH₂", "length_ang": 1.749, "bond_order": 0.74, "charge": -1.02, "hydrogen_bonds_accepted": 1, "angle_from_the_leaving_atom": 122}, {"atoms": "Si2–O4", "group": "OH", "length_ang": 1.674, "bond_order": 0.71, "charge": -0.94, "hydrogen_bonds_accepted": 0, "angle_from_the_leaving_atom": 120}, {"atoms": "Si2–O12", "group": "O(P)", "length_ang": 1.785, "bond_order": 0.51, "charge": -0.98, "hydrogen_bonds_accepted": 0, "angle_from_the_leaving_atom": 90}], "imaginary_modes_counted_as_real_per_cm": ["3i"]}, {"point": "saddle 2", "what": "Between the two ends of its descents, H18 moves from O13 to N3 and H30 moves from O10 to O13.", "unstable_mode_per_cm": "1002i", "that_mode_mostly_changes": ["N3–H18", "O13–H18"], "free_energy_at_25_C_kJ_per_mol": {"ωB97M-V": 7.7, "PBE0-D3(BJ)": -5.6, "r²SCAN-D4": -11.9, "LC-ωPBE-D3(BJ)": -4.7, "ωB97M-V in C-PCM": 14.5}, "energy_without_thermal_terms_by_ωB97M-V_kJ_per_mol": -50.4, "centre": "Si2", "centre's_charge": 1.78, "centre's_neighbours": [{"atoms": "Si2–N5", "group": "NH(Si), which leaves", "length_ang": 1.732, "bond_order": 0.78, "charge": -1.18, "hydrogen_bonds_accepted": 0}, {"atoms": "Si2–N1", "group": "NH₃", "length_ang": 2.041, "bond_order": 0.4, "charge": -0.76, "hydrogen_bonds_accepted": 0, "angle_from_the_leaving_atom": 88}, {"atoms": "Si2–N3", "group": "NH₂", "length_ang": 1.854, "bond_order": 0.56, "charge": -0.89, "hydrogen_bonds_accepted": 1, "angle_from_the_leaving_atom": 96}, {"atoms": "Si2–O4", "group": "OH", "length_ang": 1.663, "bond_order": 0.73, "charge": -0.94, "hydrogen_bonds_accepted": 0, "angle_from_the_leaving_atom": 122}, {"atoms": "Si2–O12", "group": "O(P)", "length_ang": 1.692, "bond_order": 0.62, "charge": -0.99, "hydrogen_bonds_accepted": 0, "angle_from_the_leaving_atom": 118}], "other_changing_bonds": [{"atoms": "N3–H18", "length_ang": 1.324, "bond_order": 0.41}, {"atoms": "O10–H30", "length_ang": 1.073, "bond_order": 0.58}, {"atoms": "O13–H18", "length_ang": 1.193, "bond_order": 0.45}, {"atoms": "O13–H30", "length_ang": 1.412, "bond_order": 0.27}]}, {"point": "intermediate 2", "what": "an adduct", "molecules": "Si₂H₁₁PN₃O₅⁻ + 4 H₂O", "free_energy_at_25_C_kJ_per_mol": {"ωB97M-V": -35.8, "PBE0-D3(BJ)": -40.6, "r²SCAN-D4": -43.6, "LC-ωPBE-D3(BJ)": -45.0, "ωB97M-V in C-PCM": -20.8}, "energy_without_thermal_terms_by_ωB97M-V_kJ_per_mol": -108.2, "centre": "Si2", "centre's_charge": 1.79, "centre's_neighbours": [{"atoms": "Si2–N5", "group": "NH(Si), which leaves", "length_ang": 1.726, "bond_order": 0.8, "charge": -1.18, "hydrogen_bonds_accepted": 0}, {"atoms": "Si2–N1", "group": "NH₃", "length_ang": 1.975, "bond_order": 0.44, "charge": -0.76, "hydrogen_bonds_accepted": 0, "angle_from_the_leaving_atom": 92}, {"atoms": "Si2–N3", "group": "NH₃", "length_ang": 1.959, "bond_order": 0.45, "charge": -0.77, "hydrogen_bonds_accepted": 0, "angle_from_the_leaving_atom": 91}, {"atoms": "Si2–O4", "group": "OH", "length_ang": 1.657, "bond_order": 0.73, "charge": -0.95, "hydrogen_bonds_accepted": 0, "angle_from_the_leaving_atom": 120}, {"atoms": "Si2–O12", "group": "O(P)", "length_ang": 1.66, "bond_order": 0.67, "charge": -1.01, "hydrogen_bonds_accepted": 0, "angle_from_the_leaving_atom": 120}]}, {"point": "saddle 3", "what": "Between the two ends of its descents, Si2–O13 forms.", "unstable_mode_per_cm": "77i", "that_mode_mostly_changes": ["Si2–O13"], "free_energy_at_25_C_kJ_per_mol": {"ωB97M-V": 4.2, "PBE0-D3(BJ)": 2.5, "r²SCAN-D4": -0.1, "LC-ωPBE-D3(BJ)": -4.8, "ωB97M-V in C-PCM": 24.7}, "energy_without_thermal_terms_by_ωB97M-V_kJ_per_mol": -68.9, "centre": "Si2", "centre's_charge": 1.78, "centre's_neighbours": [{"atoms": "Si2–N5", "group": "NH(Si), which leaves", "length_ang": 1.735, "bond_order": 0.72, "charge": -1.2, "hydrogen_bonds_accepted": 0}, {"atoms": "Si2–N1", "group": "NH₃", "length_ang": 1.936, "bond_order": 0.48, "charge": -0.76, "hydrogen_bonds_accepted": 0, "angle_from_the_leaving_atom": 101}, {"atoms": "Si2–N3", "group": "NH₃", "length_ang": 1.932, "bond_order": 0.46, "charge": -0.75, "hydrogen_bonds_accepted": 0, "angle_from_the_leaving_atom": 101}, {"atoms": "Si2–O4", "group": "OH", "length_ang": 1.699, "bond_order": 0.68, "charge": -0.92, "hydrogen_bonds_accepted": 0, "angle_from_the_leaving_atom": 104}, {"atoms": "Si2–O12", "group": "O(P)", "length_ang": 1.696, "bond_order": 0.63, "charge": -1.0, "hydrogen_bonds_accepted": 0, "angle_from_the_leaving_atom": 97}, {"atoms": "Si2–O13", "group": "OH₂", "length_ang": 2.637, "bond_order": 0.12, "charge": -0.81, "hydrogen_bonds_accepted": 0, "angle_from_the_leaving_atom": 175}]}, {"point": "intermediate 3", "what": "an adduct", "molecules": "Si₂H₁₃PN₃O₆⁻ + 3 H₂O", "free_energy_at_25_C_kJ_per_mol": {"ωB97M-V": -12.1, "PBE0-D3(BJ)": -16.1, "r²SCAN-D4": -19.5, "LC-ωPBE-D3(BJ)": -25.5, "ωB97M-V in C-PCM": 7.6}, "energy_without_thermal_terms_by_ωB97M-V_kJ_per_mol": -90.1, "centre": "Si2", "centre's_charge": 1.75, "centre's_neighbours": [{"atoms": "Si2–N5", "group": "NH(Si), which leaves", "length_ang": 1.773, "bond_order": 0.67, "charge": -1.19, "hydrogen_bonds_accepted": 0}, {"atoms": "Si2–N1", "group": "NH₃", "length_ang": 1.965, "bond_order": 0.45, "charge": -0.75, "hydrogen_bonds_accepted": 0, "angle_from_the_leaving_atom": 95}, {"atoms": "Si2–N3", "group": "NH₃", "length_ang": 1.969, "bond_order": 0.43, "charge": -0.75, "hydrogen_bonds_accepted": 0, "angle_from_the_leaving_atom": 94}, {"atoms": "Si2–O4", "group": "OH", "length_ang": 1.727, "bond_order": 0.62, "charge": -0.95, "hydrogen_bonds_accepted": 0, "angle_from_the_leaving_atom": 93}, {"atoms": "Si2–O12", "group": "O(P)", "length_ang": 1.751, "bond_order": 0.55, "charge": -1.01, "hydrogen_bonds_accepted": 0, "angle_from_the_leaving_atom": 90}, {"atoms": "Si2–O13", "group": "OH₂", "length_ang": 1.93, "bond_order": 0.41, "charge": -0.74, "hydrogen_bonds_accepted": 0, "angle_from_the_leaving_atom": 177}]}, {"point": "saddle 4", "what": "Between the two ends of its descents, H30 moves from O13 to O10.", "unstable_mode_per_cm": "656i", "that_mode_mostly_changes": ["O10–H30", "O13–H30"], "free_energy_at_25_C_kJ_per_mol": {"ωB97M-V": -20.8, "PBE0-D3(BJ)": -26.0, "r²SCAN-D4": -30.6, "LC-ωPBE-D3(BJ)": -35.1, "ωB97M-V in C-PCM": -5.5}, "energy_without_thermal_terms_by_ωB97M-V_kJ_per_mol": -90.4, "note": "By ωB97M-V, with the thermal terms, it lies under a neighbouring minimum, and so is no barrier from that side.", "centre": "Si2", "centre's_charge": 1.75, "centre's_neighbours": [{"atoms": "Si2–N5", "group": "NH(Si), which leaves", "length_ang": 1.781, "bond_order": 0.66, "charge": -1.19, "hydrogen_bonds_accepted": 0}, {"atoms": "Si2–N1", "group": "NH₃", "length_ang": 1.972, "bond_order": 0.44, "charge": -0.75, "hydrogen_bonds_accepted": 0, "angle_from_the_leaving_atom": 94}, {"atoms": "Si2–N3", "group": "NH₃", "length_ang": 1.972, "bond_order": 0.43, "charge": -0.75, "hydrogen_bonds_accepted": 0, "angle_from_the_leaving_atom": 93}, {"atoms": "Si2–O4", "group": "OH", "length_ang": 1.733, "bond_order": 0.61, "charge": -0.95, "hydrogen_bonds_accepted": 0, "angle_from_the_leaving_atom": 92}, {"atoms": "Si2–O12", "group": "O(P)", "length_ang": 1.772, "bond_order": 0.53, "charge": -1.0, "hydrogen_bonds_accepted": 0, "angle_from_the_leaving_atom": 89}, {"atoms": "Si2–O13", "group": "OH₂", "length_ang": 1.865, "bond_order": 0.46, "charge": -0.79, "hydrogen_bonds_accepted": 0, "angle_from_the_leaving_atom": 177}], "other_changing_bonds": [{"atoms": "O10–H30", "length_ang": 1.258, "bond_order": 0.38}, {"atoms": "O13–H30", "length_ang": 1.165, "bond_order": 0.46}]}, {"point": "intermediate 4", "what": "an adduct", "molecules": "Si₂H₁₃PN₃O₆⁻ + 3 H₂O", "free_energy_at_25_C_kJ_per_mol": {"ωB97M-V": -39.2, "PBE0-D3(BJ)": -36.7, "r²SCAN-D4": -40.7, "LC-ωPBE-D3(BJ)": -48.1, "ωB97M-V in C-PCM": -27.7}, "energy_without_thermal_terms_by_ωB97M-V_kJ_per_mol": -117.3, "centre": "Si2", "centre's_charge": 1.75, "centre's_neighbours": [{"atoms": "Si2–N5", "group": "NH(Si), which leaves", "length_ang": 1.799, "bond_order": 0.65, "charge": -1.19, "hydrogen_bonds_accepted": 0}, {"atoms": "Si2–N1", "group": "NH₃", "length_ang": 1.984, "bond_order": 0.43, "charge": -0.75, "hydrogen_bonds_accepted": 0, "angle_from_the_leaving_atom": 91}, {"atoms": "Si2–N3", "group": "NH₃", "length_ang": 1.972, "bond_order": 0.43, "charge": -0.75, "hydrogen_bonds_accepted": 0, "angle_from_the_leaving_atom": 91}, {"atoms": "Si2–O4", "group": "OH", "length_ang": 1.746, "bond_order": 0.6, "charge": -0.96, "hydrogen_bonds_accepted": 0, "angle_from_the_leaving_atom": 96}, {"atoms": "Si2–O12", "group": "O(P)", "length_ang": 1.788, "bond_order": 0.5, "charge": -0.99, "hydrogen_bonds_accepted": 0, "angle_from_the_leaving_atom": 87}, {"atoms": "Si2–O13", "group": "OH", "length_ang": 1.789, "bond_order": 0.53, "charge": -0.87, "hydrogen_bonds_accepted": 2, "angle_from_the_leaving_atom": 176}]}, {"point": "saddle 5", "what": "Between the two ends of its descents, Si2–O12 breaks.", "unstable_mode_per_cm": "40i", "that_mode_mostly_changes": ["Si2–O12"], "free_energy_at_25_C_kJ_per_mol": {"ωB97M-V": 10.3, "PBE0-D3(BJ)": 7.5, "r²SCAN-D4": 1.2, "LC-ωPBE-D3(BJ)": 3.5, "ωB97M-V in C-PCM": 22.5}, "energy_without_thermal_terms_by_ωB97M-V_kJ_per_mol": -68.8, "centre": "Si2", "centre's_charge": 1.79, "centre's_neighbours": [{"atoms": "Si2–N5", "group": "NH(Si), which leaves", "length_ang": 1.725, "bond_order": 0.74, "charge": -1.2, "hydrogen_bonds_accepted": 0}, {"atoms": "Si2–N1", "group": "NH₃", "length_ang": 1.952, "bond_order": 0.46, "charge": -0.76, "hydrogen_bonds_accepted": 0, "angle_from_the_leaving_atom": 102}, {"atoms": "Si2–N3", "group": "NH₃", "length_ang": 1.925, "bond_order": 0.48, "charge": -0.77, "hydrogen_bonds_accepted": 0, "angle_from_the_leaving_atom": 103}, {"atoms": "Si2–O4", "group": "OH", "length_ang": 1.685, "bond_order": 0.7, "charge": -0.93, "hydrogen_bonds_accepted": 0, "angle_from_the_leaving_atom": 101}, {"atoms": "Si2–O12", "group": "O(P)", "length_ang": 2.847, "bond_order": 0.08, "charge": -1.07, "hydrogen_bonds_accepted": 1, "angle_from_the_leaving_atom": 172}, {"atoms": "Si2–O13", "group": "OH", "length_ang": 1.718, "bond_order": 0.63, "charge": -0.88, "hydrogen_bonds_accepted": 1, "angle_from_the_leaving_atom": 102}]}, {"point": "intermediate 5", "what": "an adduct", "molecules": "Si₂H₁₂N₃O₂⁺ + HPO₄²⁻ + 3 H₂O", "free_energy_at_25_C_kJ_per_mol": {"ωB97M-V": -30.8, "PBE0-D3(BJ)": -35.8, "r²SCAN-D4": -41.5, "LC-ωPBE-D3(BJ)": -39.5, "ωB97M-V in C-PCM": -13.1}, "energy_without_thermal_terms_by_ωB97M-V_kJ_per_mol": -107.8, "centre": "Si2", "centre's_charge": 1.78, "centre's_neighbours": [{"atoms": "Si2–N5", "group": "NH(Si), which leaves", "length_ang": 1.728, "bond_order": 0.79, "charge": -1.18, "hydrogen_bonds_accepted": 0}, {"atoms": "Si2–N1", "group": "NH₃", "length_ang": 1.974, "bond_order": 0.45, "charge": -0.76, "hydrogen_bonds_accepted": 0, "angle_from_the_leaving_atom": 91}, {"atoms": "Si2–N3", "group": "NH₃", "length_ang": 1.987, "bond_order": 0.42, "charge": -0.76, "hydrogen_bonds_accepted": 0, "angle_from_the_leaving_atom": 92}, {"atoms": "Si2–O4", "group": "OH", "length_ang": 1.667, "bond_order": 0.71, "charge": -0.92, "hydrogen_bonds_accepted": 1, "angle_from_the_leaving_atom": 123}, {"atoms": "Si2–O13", "group": "OH", "length_ang": 1.652, "bond_order": 0.74, "charge": -0.96, "hydrogen_bonds_accepted": 0, "angle_from_the_leaving_atom": 121}]}, {"point": "saddle 6", "what": "Between the two ends of its descents, H28 moves from N3 to O11.", "unstable_mode_per_cm": "929i", "that_mode_mostly_changes": ["N3–H28", "O11–H28"], "free_energy_at_25_C_kJ_per_mol": {"ωB97M-V": -3.4, "PBE0-D3(BJ)": -13.2, "r²SCAN-D4": -18.7, "LC-ωPBE-D3(BJ)": -11.3, "ωB97M-V in C-PCM": 7.9}, "energy_without_thermal_terms_by_ωB97M-V_kJ_per_mol": -69.2, "centre": "Si2", "centre's_charge": 1.79, "centre's_neighbours": [{"atoms": "Si2–N5", "group": "NH(Si), which leaves", "length_ang": 1.732, "bond_order": 0.77, "charge": -1.18, "hydrogen_bonds_accepted": 0}, {"atoms": "Si2–N1", "group": "NH₃", "length_ang": 2.013, "bond_order": 0.41, "charge": -0.77, "hydrogen_bonds_accepted": 0, "angle_from_the_leaving_atom": 89}, {"atoms": "Si2–N3", "group": "NH₂", "length_ang": 1.797, "bond_order": 0.63, "charge": -0.91, "hydrogen_bonds_accepted": 1, "angle_from_the_leaving_atom": 121}, {"atoms": "Si2–O4", "group": "OH", "length_ang": 1.737, "bond_order": 0.6, "charge": -0.94, "hydrogen_bonds_accepted": 0, "angle_from_the_leaving_atom": 95}, {"atoms": "Si2–O13", "group": "OH", "length_ang": 1.691, "bond_order": 0.68, "charge": -0.88, "hydrogen_bonds_accepted": 1, "angle_from_the_leaving_atom": 121}], "other_changing_bonds": [{"atoms": "N3–H28", "length_ang": 1.316, "bond_order": 0.4}, {"atoms": "O11–H28", "length_ang": 1.192, "bond_order": 0.44}]}, {"point": "intermediate 6", "what": "an adduct", "molecules": "Si₂H₁₁N₃O₂ + H₂PO₄⁻ + 3 H₂O", "free_energy_at_25_C_kJ_per_mol": {"ωB97M-V": -9.8, "PBE0-D3(BJ)": -11.5, "r²SCAN-D4": -17.5, "LC-ωPBE-D3(BJ)": -12.7, "ωB97M-V in C-PCM": -6.4}, "energy_without_thermal_terms_by_ωB97M-V_kJ_per_mol": -85.8, "centre": "Si2", "centre's_charge": 1.75, "centre's_neighbours": [{"atoms": "Si2–N5", "group": "NH(Si), which leaves", "length_ang": 1.745, "bond_order": 0.74, "charge": -1.18, "hydrogen_bonds_accepted": 0}, {"atoms": "Si2–N1", "group": "NH₃", "length_ang": 2.034, "bond_order": 0.39, "charge": -0.76, "hydrogen_bonds_accepted": 0, "angle_from_the_leaving_atom": 89}, {"atoms": "Si2–N3", "group": "NH₂", "length_ang": 1.726, "bond_order": 0.81, "charge": -1.04, "hydrogen_bonds_accepted": 0, "angle_from_the_leaving_atom": 123}, {"atoms": "Si2–O4", "group": "OH", "length_ang": 1.679, "bond_order": 0.68, "charge": -0.92, "hydrogen_bonds_accepted": 1, "angle_from_the_leaving_atom": 117}, {"atoms": "Si2–O15", "group": "OH", "length_ang": 1.783, "bond_order": 0.52, "charge": -0.84, "hydrogen_bonds_accepted": 2, "angle_from_the_leaving_atom": 94}]}, {"point": "saddle 7", "what": "Between the two ends of its descents, H21 moves from O10 to N5.", "unstable_mode_per_cm": "806i", "that_mode_mostly_changes": ["N5–H21", "O10–H21"], "free_energy_at_25_C_kJ_per_mol": {"ωB97M-V": -1.9, "PBE0-D3(BJ)": -9.1, "r²SCAN-D4": -16.5, "LC-ωPBE-D3(BJ)": -10.7, "ωB97M-V in C-PCM": 9.1}, "energy_without_thermal_terms_by_ωB97M-V_kJ_per_mol": -65.4, "centre": "Si2", "centre's_charge": 1.76, "centre's_neighbours": [{"atoms": "Si2–N5", "group": "NH(Si), which leaves", "length_ang": 1.882, "bond_order": 0.54, "charge": -1.08, "hydrogen_bonds_accepted": 1}, {"atoms": "Si2–N1", "group": "NH₂", "length_ang": 1.72, "bond_order": 0.82, "charge": -1.04, "hydrogen_bonds_accepted": 0, "angle_from_the_leaving_atom": 94}, {"atoms": "Si2–N3", "group": "NH₃", "length_ang": 2.013, "bond_order": 0.4, "charge": -0.76, "hydrogen_bonds_accepted": 0, "angle_from_the_leaving_atom": 178}, {"atoms": "Si2–O4", "group": "OH", "length_ang": 1.676, "bond_order": 0.69, "charge": -0.92, "hydrogen_bonds_accepted": 1, "angle_from_the_leaving_atom": 95}, {"atoms": "Si2–O13", "group": "OH", "length_ang": 1.686, "bond_order": 0.68, "charge": -0.92, "hydrogen_bonds_accepted": 0, "angle_from_the_leaving_atom": 94}], "other_changing_bonds": [{"atoms": "N5–H21", "length_ang": 1.358, "bond_order": 0.36}, {"atoms": "O10–H21", "length_ang": 1.161, "bond_order": 0.47}]}, {"point": "intermediate 7", "what": "an adduct", "molecules": "Si₂H₁₂N₃O₂⁺ + HPO₄²⁻ + 3 H₂O", "free_energy_at_25_C_kJ_per_mol": {"ωB97M-V": -15.9, "PBE0-D3(BJ)": -19.4, "r²SCAN-D4": -25.7, "LC-ωPBE-D3(BJ)": -22.9, "ωB97M-V in C-PCM": -5.0}, "energy_without_thermal_terms_by_ωB97M-V_kJ_per_mol": -92.9, "centre": "Si2", "centre's_charge": 1.77, "centre's_neighbours": [{"atoms": "Si2–N5", "group": "NH₂(Si), which leaves", "length_ang": 1.979, "bond_order": 0.44, "charge": -0.95, "hydrogen_bonds_accepted": 0}, {"atoms": "Si2–N1", "group": "NH₂", "length_ang": 1.71, "bond_order": 0.84, "charge": -1.04, "hydrogen_bonds_accepted": 0, "angle_from_the_leaving_atom": 90}, {"atoms": "Si2–N3", "group": "NH₃", "length_ang": 1.982, "bond_order": 0.42, "charge": -0.76, "hydrogen_bonds_accepted": 0, "angle_from_the_leaving_atom": 179}, {"atoms": "Si2–O4", "group": "OH", "length_ang": 1.661, "bond_order": 0.72, "charge": -0.92, "hydrogen_bonds_accepted": 1, "angle_from_the_leaving_atom": 93}, {"atoms": "Si2–O13", "group": "OH", "length_ang": 1.667, "bond_order": 0.69, "charge": -0.95, "hydrogen_bonds_accepted": 0, "angle_from_the_leaving_atom": 91}]}, {"point": "saddle 8", "what": "Between the two ends of its descents, Si2–N5 breaks.", "unstable_mode_per_cm": "134i", "that_mode_mostly_changes": ["Si2–N5"], "free_energy_at_25_C_kJ_per_mol": {"ωB97M-V": -4.3, "PBE0-D3(BJ)": -3.6, "r²SCAN-D4": -11.9, "LC-ωPBE-D3(BJ)": -7.0, "ωB97M-V in C-PCM": 6.3}, "energy_without_thermal_terms_by_ωB97M-V_kJ_per_mol": -72.6, "centre": "Si2", "centre's_charge": 1.82, "centre's_neighbours": [{"atoms": "Si2–N5", "group": "NH₂(Si), which leaves", "length_ang": 2.508, "bond_order": 0.18, "charge": -0.98, "hydrogen_bonds_accepted": 0}, {"atoms": "Si2–N1", "group": "NH₂", "length_ang": 1.688, "bond_order": 0.88, "charge": -1.03, "hydrogen_bonds_accepted": 0, "angle_from_the_leaving_atom": 84}, {"atoms": "Si2–N3", "group": "NH₃", "length_ang": 1.895, "bond_order": 0.49, "charge": -0.78, "hydrogen_bonds_accepted": 0, "angle_from_the_leaving_atom": 179}, {"atoms": "Si2–O4", "group": "OH", "length_ang": 1.638, "bond_order": 0.75, "charge": -0.93, "hydrogen_bonds_accepted": 1, "angle_from_the_leaving_atom": 84}, {"atoms": "Si2–O13", "group": "OH", "length_ang": 1.63, "bond_order": 0.77, "charge": -0.94, "hydrogen_bonds_accepted": 0, "angle_from_the_leaving_atom": 84}]}, {"point": "the products' complex", "molecules": "SiH₉N₂O₃⁺ + HPO₄²⁻ + SiH₅N + 2 H₂O", "free_energy_at_25_C_kJ_per_mol": {"ωB97M-V": -57.2, "PBE0-D3(BJ)": -60.7, "r²SCAN-D4": -68.7, "LC-ωPBE-D3(BJ)": -64.1, "ωB97M-V in C-PCM": -38.0}, "energy_without_thermal_terms_by_ωB97M-V_kJ_per_mol": -134.3, "centre": "Si2", "centre's_charge": 1.84, "centre's_neighbours": [{"atoms": "Si2–N5", "group": "NH₂(Si), which leaves", "length_ang": 4.075, "bond_order": 0, "charge": -1.01, "hydrogen_bonds_accepted": 1}, {"atoms": "Si2–N1", "group": "NH₃", "length_ang": 1.937, "bond_order": 0.47, "charge": -0.78, "hydrogen_bonds_accepted": 0}, {"atoms": "Si2–N3", "group": "NH₃", "length_ang": 1.978, "bond_order": 0.43, "charge": -0.76, "hydrogen_bonds_accepted": 0}, {"atoms": "Si2–O4", "group": "OH", "length_ang": 1.671, "bond_order": 0.71, "charge": -0.92, "hydrogen_bonds_accepted": 0}, {"atoms": "Si2–O7", "group": "OH", "length_ang": 1.651, "bond_order": 0.74, "charge": -0.95, "hydrogen_bonds_accepted": 0}, {"atoms": "Si2–O13", "group": "OH", "length_ang": 1.647, "bond_order": 0.74, "charge": -0.94, "hydrogen_bonds_accepted": 1}]}], "another_path": {"mechanism": "associative: the centre takes a new group, and the bond breaks afterwards", "points": ["the reactants' complex", {"point": "saddle 9", "what": "Between the two ends of its descents, Si2–O15 forms and H27 moves from O15 to O10.", "unstable_mode_per_cm": "114i", "that_mode_mostly_changes": ["Si2–O15"], "free_energy_at_25_C_kJ_per_mol": {"ωB97M-V": 41.8, "PBE0-D3(BJ)": 37.4, "r²SCAN-D4": 33.0, "LC-ωPBE-D3(BJ)": 37.0, "ωB97M-V in C-PCM": 59.5}, "energy_without_thermal_terms_by_ωB97M-V_kJ_per_mol": -24.9, "centre": "Si2", "centre's_charge": 1.78, "centre's_neighbours": [{"atoms": "Si2–N5", "group": "NH(Si), which leaves", "length_ang": 1.712, "bond_order": 0.77, "charge": -1.2, "hydrogen_bonds_accepted": 0}, {"atoms": "Si2–N1", "group": "NH₃", "length_ang": 1.905, "bond_order": 0.48, "charge": -0.77, "hydrogen_bonds_accepted": 0, "angle_from_the_leaving_atom": 100}, {"atoms": "Si2–N3", "group": "NH₂", "length_ang": 1.691, "bond_order": 0.89, "charge": -1.03, "hydrogen_bonds_accepted": 0, "angle_from_the_leaving_atom": 119}, {"atoms": "Si2–O4", "group": "OH", "length_ang": 1.624, "bond_order": 0.78, "charge": -0.92, "hydrogen_bonds_accepted": 1, "angle_from_the_leaving_atom": 114}, {"atoms": "Si2–O15", "group": "OH₂", "length_ang": 2.407, "bond_order": 0.17, "charge": -0.74, "hydrogen_bonds_accepted": 1, "angle_from_the_leaving_atom": 87}], "other_changing_bonds": [{"atoms": "O10–H27", "length_ang": 1.558, "bond_order": 0.18}]}, "intermediate 6", "saddle 7", "intermediate 7", "saddle 8", "the products' complex"]}, "net_reaction": {"about": "That bond's reaction with the neutral reagent, between separate molecules in the continuum with no explicit water, each at 1 mol/L but for water, which is pure. Against eight measured equilibria, ωB97M-V's net reactions are 28 kJ/mol (109%) too favourable for the four in which HF replaces a borate's OH, and 6 (47%) off on average for the rest.", "smiles": "N[Si](N)(O)N[SiH3] + O >> N[SiH3] + N[Si](N)(O)O", "free_energy_at_25_C_kJ_per_mol": {"ωB97M-V": -39.7, "PBE0-D3(BJ)": -37.1, "r²SCAN-D4": -42.0, "LC-ωPBE-D3(BJ)": -36.2, "CCSD(T)": -38.1, "ωB97M-V in C-PCM": -42.7}, "energy_without_thermal_terms_by_ωB97M-V_kJ_per_mol": -24.9}, "other_saddles_or_held_points": {"about": "These are the structures' own B3LYP-D4 energies, with no thermal terms, above the reactants' complex. None is on the paths above.", "list": [{"between": ["the products' complex", "an adduct"], "is_a_saddle": true, "energy_kJ_per_mol": 3.6, "changing_bonds_ang": ["Si–N 2.53"]}, {"between": ["intermediate 6", "an adduct"], "is_a_saddle": true, "energy_kJ_per_mol": 19.3, "changing_bonds_ang": ["O–H 1.24", "O–H 1.18"]}, {"between": ["an adduct", "an adduct"], "is_a_saddle": true, "energy_kJ_per_mol": 22.6, "changing_bonds_ang": ["O–H 1.19", "O–H 1.23"]}, {"between": ["intermediate 5", "an adduct"], "is_a_saddle": true, "energy_kJ_per_mol": 23.0, "changing_bonds_ang": ["Si–O 2.38"]}, {"between": ["the reactants' complex", "an adduct"], "is_a_saddle": true, "energy_kJ_per_mol": 39.7, "changing_bonds_ang": ["Si–O 2.44"]}, {"between": ["an adduct", "an adduct"], "is_a_saddle": true, "energy_kJ_per_mol": 49.0, "changing_bonds_ang": ["N–H 4.63"]}]}, "starts_in_the_search": 9233, "series": ["Si–NHSiH₃, with NH₂ or OH on the centre, in which what changes is the number of OH groups on the centre", "Si(NH₂)₂(OH)–NHSiH₃ with each etchant"], "structures_ang": {"the separate cluster": ["N -0.468 0.579 2.081", "Si -0.015 0.574 0.437", "N 1.290 1.677 0.331", "O -1.118 1.071 -0.710", "N 0.180 -1.072 -0.034", "Si -0.251 -1.839 -1.521", "H -0.494 1.441 2.620", "H -1.112 -0.114 2.453", "H 1.650 1.953 -0.581", "H 2.042 1.643 1.017", "H -1.260 2.024 -0.802", "H 0.674 -1.667 0.631", "H -1.722 -1.955 -1.709", "H 0.326 -3.207 -1.509", "H 0.279 -1.109 -2.703"], "the reactants' complex": ["N -0.477 0.876 1.210", "Si -1.170 1.108 -0.475", "N -1.792 2.660 -0.710", "O 0.120 0.850 -1.427", "N -2.419 -0.035 -0.582", "Si -4.018 0.098 -1.237", "O 3.497 0.408 3.307", "O 0.978 -1.412 1.101", "P 2.307 -1.161 0.376", "O 2.426 -2.267 -0.807", "O 2.298 0.219 -0.317", "O 3.525 -1.369 1.252", "O -1.024 -2.704 -0.184", "O 2.140 2.199 1.563", "O 0.330 -1.736 -2.527", "H -1.191 0.925 1.945", "H 0.012 -0.066 1.275", "H -2.641 2.983 -0.250", "H -1.185 3.435 -0.966", "H 1.033 0.617 -0.994", "H -2.125 -0.999 -0.364", "H -4.031 0.281 -2.713", "H -4.735 1.254 -0.642", "H -4.742 -1.154 -0.913", "H 2.956 0.017 4.009", "H 3.520 -0.281 2.588", "H 1.717 -2.148 -1.488", "H 2.275 1.569 0.812", "H -0.728 -2.594 -1.107", "H -0.289 -2.275 0.328", "H 0.267 1.562 1.446", "H 2.561 1.715 2.307", "H 0.181 -0.786 -2.324", "H 0.423 -1.792 -3.490"], "saddle 1": ["N -0.350 -0.084 -3.861", "Si -0.380 0.159 -2.012", "N -0.736 1.807 -1.899", "O 1.091 -0.411 -1.679", "N -1.643 -0.809 -1.424", "Si -1.623 -2.149 -0.318", "O 1.086 -2.370 3.210", "O 1.595 2.318 1.572", "P 1.284 0.832 1.531", "O 2.212 0.065 0.559", "O 1.650 0.300 3.027", "O -0.171 0.483 1.259", "O -2.290 1.995 1.006", "O 2.643 -2.531 0.978", "O -0.372 4.089 0.976", "H -1.267 0.085 -4.293", "H 0.313 0.547 -4.330", "H -0.150 2.505 -2.353", "H -1.158 2.175 -1.050", "H 1.629 -2.563 2.404", "H -2.580 -0.476 -1.663", "H -0.224 -2.556 -0.074", "H -2.285 -1.819 0.969", "H -2.366 -3.295 -0.907", "H 0.169 -2.531 2.940", "H 1.410 -0.655 3.151", "H -0.071 -1.040 -4.120", "H 1.538 -0.215 -0.775", "H -1.490 1.403 1.152", "H -2.782 1.974 1.839", "H 2.529 -1.551 0.812", "H 3.576 -2.643 1.213", "H -1.156 3.501 0.969", "H 0.367 3.462 1.191"], "intermediate 1": ["N -1.033 -0.124 -3.194", "Si -0.814 0.180 -1.208", "N -1.103 1.883 -1.485", "O 0.741 -0.388 -1.461", "N -2.110 -0.937 -0.912", "Si -2.765 -1.368 0.623", "O 0.400 -2.443 3.225", "O 0.662 2.284 1.712", "P 0.559 0.796 1.521", "O 1.829 0.110 1.022", "O 0.131 0.183 2.932", "O -0.616 0.420 0.550", "O 3.460 1.695 -0.583", "O 2.359 -2.487 1.349", "O 1.209 3.395 -0.764", "H -1.969 0.095 -3.548", "H -0.372 0.446 -3.730", "H -1.553 2.178 -2.350", "H -1.542 2.373 -0.707", "H 1.125 -2.596 2.564", "H -2.595 -1.346 -1.708", "H -1.828 -2.121 1.493", "H -3.288 -0.223 1.412", "H -3.917 -2.273 0.346", "H -0.383 -2.868 2.840", "H 0.200 -0.815 3.014", "H -0.839 -1.098 -3.445", "H 1.295 -0.345 -0.653", "H 2.763 2.355 -0.792", "H 2.980 1.082 0.020", "H 2.217 -1.510 1.214", "H 3.249 -2.567 1.724", "H 1.070 3.139 0.180", "H 0.476 2.894 -1.204"], "saddle 2": ["N -0.875 1.310 -0.812", "Si 0.002 0.659 0.912", "N 0.795 -0.052 2.429", "O -1.509 0.297 1.505", "N 0.701 2.237 1.064", "Si 1.729 2.894 2.291", "O 1.498 0.142 -3.820", "O -0.978 -1.642 -1.441", "P 0.454 -1.755 -0.943", "O 0.601 -2.975 0.044", "O 1.495 -1.872 -2.027", "O 0.796 -0.472 -0.065", "O 0.198 -2.495 2.446", "O -1.278 -0.464 -3.922", "O -3.255 -1.002 -0.197", "H -1.315 0.523 -1.299", "H -1.595 2.022 -0.663", "H 0.465 -1.333 2.480", "H 1.817 -0.029 2.435", "H 2.037 -0.131 -4.577", "H 0.476 2.921 0.343", "H 1.994 4.309 1.930", "H 3.029 2.181 2.397", "H 1.109 2.859 3.643", "H 1.558 -0.610 -3.171", "H 0.481 0.362 3.310", "H -0.194 1.702 -1.469", "H -2.215 -0.026 0.899", "H -0.745 -2.565 2.652", "H 0.387 -2.788 1.078", "H -1.236 -0.924 -3.051", "H -0.351 -0.169 -4.048", "H -2.451 -1.366 -0.656", "H -3.624 -1.746 0.302"], "intermediate 2": ["N -0.709 1.087 -0.688", "Si 0.107 0.526 1.021", "N 0.926 -0.139 2.671", "O -1.383 0.228 1.681", "N 0.865 2.063 1.227", "Si 0.831 3.558 0.351", "O 1.303 0.734 -2.918", "O -0.829 -1.751 -1.314", "P 0.616 -1.921 -0.813", "O 0.803 -3.192 0.003", "O 1.636 -1.740 -1.928", "O 0.893 -0.694 0.214", "O 0.098 -2.960 2.567", "O -1.136 -0.546 -3.745", "O -2.938 -1.485 0.243", "H -1.181 0.256 -1.070", "H -1.409 1.831 -0.623", "H 0.654 -1.133 2.778", "H 1.950 -0.109 2.665", "H 2.101 1.054 -3.361", "H 1.451 2.138 2.058", "H 1.619 4.544 1.127", "H -0.555 4.066 0.176", "H 1.416 3.432 -1.010", "H 1.525 -0.179 -2.576", "H 0.614 0.355 3.512", "H -0.023 1.337 -1.415", "H -2.030 -0.324 1.174", "H -0.871 -2.956 2.581", "H 0.336 -3.070 1.601", "H -1.068 -1.042 -2.890", "H -0.344 0.025 -3.713", "H -2.164 -1.709 -0.353", "H -3.102 -2.284 0.766"], "saddle 3": ["N -1.284 0.530 -0.086", "Si 0.118 0.651 1.245", "N 1.326 0.083 2.642", "O -1.047 0.697 2.480", "N 0.592 2.310 1.069", "Si 1.858 2.911 0.072", "O -1.759 -2.467 -2.232", "O 0.248 -0.764 -2.045", "P 1.424 -1.044 -1.076", "O 1.315 -2.446 -0.480", "O 2.769 -0.719 -1.687", "O 1.230 -0.013 0.150", "O -0.391 -1.924 1.499", "O 0.186 1.410 -3.601", "O -2.863 -2.048 0.209", "H -2.032 -0.136 0.142", "H -1.723 1.444 -0.232", "H 1.188 -0.914 2.836", "H 2.304 0.208 2.369", "H -0.964 -1.856 -2.170", "H 0.113 2.991 1.654", "H 1.939 4.381 0.287", "H 1.627 2.684 -1.379", "H 3.189 2.330 0.389", "H -1.386 -3.356 -2.326", "H 1.176 0.587 3.520", "H -0.884 0.212 -0.989", "H -1.966 0.850 2.221", "H -1.297 -2.080 1.155", "H 0.214 -2.264 0.785", "H 0.240 0.603 -3.017", "H 0.660 2.093 -3.102", "H -3.588 -2.661 0.397", "H -2.532 -2.283 -0.698"], "intermediate 3": ["N -1.303 0.625 -0.281", "Si 0.004 0.489 1.180", "N 1.300 0.037 2.591", "O -1.228 0.783 2.354", "N 0.491 2.194 1.125", "Si 1.737 2.868 0.172", "O -1.791 -2.403 -2.195", "O 0.374 -0.895 -2.145", "P 1.468 -1.079 -1.067", "O 1.227 -2.395 -0.296", "O 2.868 -0.929 -1.613", "O 1.239 0.089 0.004", "O -0.449 -1.384 1.274", "O 0.286 1.402 -3.518", "O -2.797 -2.101 0.289", "H -2.220 0.225 -0.069", "H -1.451 1.611 -0.504", "H 1.253 -0.937 2.901", "H 2.259 0.205 2.274", "H -0.940 -1.870 -2.176", "H -0.005 2.832 1.744", "H 1.804 4.326 0.483", "H 1.520 2.768 -1.299", "H 3.095 2.313 0.430", "H -1.521 -3.308 -2.408", "H 1.148 0.622 3.416", "H -0.945 0.164 -1.132", "H -1.650 -0.008 2.713", "H -1.369 -1.657 0.987", "H 0.208 -1.946 0.692", "H 0.338 0.544 -3.011", "H 0.668 2.053 -2.910", "H -3.132 -2.944 0.631", "H -2.482 -2.292 -0.638"], "saddle 4": ["N -1.315 0.622 -0.279", "Si -0.005 0.463 1.187", "N 1.318 0.043 2.586", "O -1.230 0.788 2.369", "N 0.479 2.176 1.124", "Si 1.720 2.861 0.174", "O -1.788 -2.391 -2.205", "O 0.415 -0.919 -2.162", "P 1.473 -1.082 -1.054", "O 1.161 -2.378 -0.233", "O 2.893 -1.032 -1.553", "O 1.247 0.100 -0.015", "O -0.418 -1.354 1.269", "O 0.270 1.402 -3.505", "O -2.821 -2.077 0.278", "H -2.227 0.208 -0.072", "H -1.471 1.611 -0.484", "H 1.299 -0.935 2.888", "H 2.270 0.240 2.266", "H -0.929 -1.874 -2.188", "H -0.019 2.811 1.744", "H 1.777 4.319 0.490", "H 1.508 2.771 -1.300", "H 3.084 2.319 0.428", "H -1.533 -3.300 -2.422", "H 1.154 0.616 3.417", "H -0.960 0.180 -1.138", "H -1.665 -0.001 2.716", "H -1.336 -1.620 0.998", "H 0.310 -1.969 0.599", "H 0.344 0.540 -3.012", "H 0.646 2.052 -2.890", "H -3.158 -2.918 0.620", "H -2.493 -2.273 -0.641"], "intermediate 4": ["N -2.264 -0.173 -0.696", "Si -0.917 0.387 0.650", "N 0.443 0.843 2.002", "O -2.187 0.928 1.719", "N -0.690 1.968 -0.178", "Si 0.477 2.355 -1.362", "O 3.307 0.338 1.030", "O 1.181 -1.631 -2.369", "P 0.996 -1.613 -0.872", "O -0.127 -2.716 -0.518", "O 2.249 -1.902 -0.064", "O 0.371 -0.259 -0.408", "O -1.039 -1.231 1.402", "O 1.284 -2.359 2.547", "O -1.126 -0.759 -3.494", "H -1.861 -0.350 -1.628", "H -2.771 -1.019 -0.426", "H 0.335 0.302 2.863", "H 1.407 0.692 1.673", "H 3.277 1.005 0.327", "H -1.225 2.762 0.169", "H 0.333 3.811 -1.667", "H 0.322 1.644 -2.661", "H 1.899 2.160 -0.952", "H 2.955 -0.486 0.601", "H 0.367 1.830 2.256", "H -2.963 0.564 -0.815", "H -2.537 1.807 1.527", "H -1.835 -1.323 1.944", "H -0.626 -2.391 0.288", "H 1.768 -2.267 1.695", "H 0.405 -1.991 2.313", "H -0.257 -1.079 -3.132", "H -0.950 0.154 -3.764"], "saddle 5": ["N 0.444 2.294 -0.672", "Si 1.238 0.523 -0.465", "N 1.189 -1.378 -0.162", "O 1.210 0.763 1.202", "N 2.901 0.817 -0.816", "Si 3.715 0.600 -2.318", "O -1.009 -2.124 2.816", "O -1.530 -2.071 0.201", "P -2.229 -0.847 -0.407", "O -1.963 -0.914 -2.017", "O -3.736 -0.865 -0.239", "O -1.559 0.450 0.062", "O 0.609 0.112 -2.010", "O -1.311 0.662 2.670", "O -4.291 0.041 2.312", "H -0.563 2.173 -0.494", "H 0.809 2.951 0.022", "H 1.535 -1.911 -0.965", "H 1.762 -1.628 0.647", "H -1.244 -2.138 1.843", "H 3.480 1.114 -0.032", "H 5.133 1.000 -2.134", "H 3.686 -0.810 -2.795", "H 3.129 1.428 -3.406", "H -1.741 -2.576 3.259", "H 0.218 -1.719 0.029", "H 0.552 2.731 -1.592", "H 0.370 0.751 1.699", "H 0.466 0.837 -2.635", "H -1.033 -0.633 -2.189", "H -1.195 -0.287 2.901", "H -1.498 0.626 1.688", "H -3.404 0.319 2.605", "H -4.136 -0.290 1.392"], "intermediate 5": ["N -0.575 0.907 -0.541", "Si -0.729 -0.320 0.998", "N -0.799 -1.560 2.549", "O 0.689 0.253 1.662", "N -2.279 0.337 1.388", "Si -3.462 0.022 2.613", "O 0.959 1.702 -3.693", "O 3.853 -1.042 -2.044", "P 2.579 -0.659 -1.337", "O 2.866 -0.959 0.246", "O 2.223 0.837 -1.426", "O 1.362 -1.515 -1.727", "O -0.595 -1.647 0.024", "O 2.013 2.408 0.688", "O -0.401 -0.774 -3.602", "H -0.741 1.889 -0.298", "H 0.369 0.876 -0.971", "H -1.539 -2.267 2.492", "H 0.081 -2.085 2.559", "H 1.481 1.454 -2.891", "H -2.599 1.071 0.756", "H -3.944 -1.385 2.577", "H -4.604 0.936 2.379", "H -2.924 0.249 3.981", "H 0.399 0.907 -3.822", "H -0.866 -1.113 3.469", "H -1.244 0.670 -1.279", "H 1.084 1.112 1.365", "H 0.113 -1.614 -0.687", "H 2.148 -0.627 0.831", "H 2.224 1.862 -0.124", "H 2.852 2.501 1.163", "H -0.271 -1.354 -4.366", "H 0.277 -1.071 -2.932"], "saddle 6": ["N -0.734 1.486 -0.302", "Si -0.567 0.373 1.368", "N -1.102 -1.006 0.347", "O -0.271 -0.601 2.776", "N -1.722 1.410 2.137", "Si -2.141 1.398 3.814", "O -2.623 -0.642 -2.276", "O 2.193 -1.892 -3.125", "P 0.888 -1.399 -2.535", "O 0.910 0.224 -2.493", "O 0.804 -1.859 -1.043", "O -0.367 -1.737 -3.310", "O 1.067 0.795 1.275", "O 2.815 1.095 -0.861", "O 4.217 -1.232 -1.459", "H -0.357 2.425 -0.154", "H -1.703 1.604 -0.612", "H -1.437 -1.809 0.882", "H -1.811 -0.799 -0.370", "H -0.951 -1.244 3.018", "H -2.162 2.154 1.598", "H -3.159 2.465 4.011", "H -2.739 0.112 4.259", "H -0.999 1.692 4.719", "H -3.340 -1.271 -2.440", "H -1.817 -1.063 -2.680", "H -0.221 1.082 -1.099", "H -0.101 -1.455 -0.381", "H 1.584 0.395 1.990", "H 3.522 -1.514 -2.116", "H 2.256 0.964 -0.061", "H 1.674 0.590 -1.954", "H 3.390 0.297 -0.934", "H 5.004 -1.037 -1.989"], "intermediate 6": ["N 0.480 -1.435 2.858", "Si -0.532 -0.429 1.409", "N -1.524 -1.833 1.262", "O 0.949 -0.404 0.619", "N -0.836 0.846 2.561", "Si -1.456 2.427 2.266", "O -0.941 -1.143 -2.251", "O 0.155 0.933 -3.492", "P 0.716 1.939 -2.373", "O -0.564 2.363 -1.511", "O 1.663 1.174 -1.467", "O 1.236 3.150 -3.075", "O 3.082 -0.862 -2.538", "O 1.270 -2.500 -1.194", "O -1.355 0.414 0.070", "H -0.089 -1.692 3.670", "H 0.878 -2.304 2.489", "H -1.550 -2.597 1.930", "H -2.310 -1.868 0.620", "H 1.081 0.216 -0.141", "H -0.548 0.697 3.526", "H -1.530 3.124 3.578", "H -0.602 3.248 1.368", "H -2.821 2.422 1.676", "H -0.244 0.101 -3.092", "H -0.196 -1.722 -1.963", "H -0.867 1.641 -0.879", "H 1.176 -1.885 -0.431", "H 2.952 -0.829 -3.497", "H 2.587 -0.073 -2.188", "H 1.269 -0.885 3.209", "H 1.960 -2.058 -1.741", "H -1.171 -0.640 -1.435", "H -2.318 0.462 0.155"], "saddle 7": ["N -2.931 0.426 -0.793", "Si -1.680 0.617 0.371", "N -2.775 2.101 1.178", "O -0.487 1.782 0.204", "N -0.627 -0.784 -0.315", "Si -1.191 -2.434 -0.502", "O 1.443 -0.200 -2.673", "O 3.032 0.934 1.960", "P 2.546 0.171 0.755", "O 1.428 -0.860 1.137", "O 3.790 -0.712 0.241", "O 2.042 1.037 -0.398", "O -1.805 -0.067 1.907", "O 2.914 -2.308 -1.757", "O 0.830 2.568 2.626", "H -2.839 -0.185 -1.599", "H -3.737 1.037 -0.881", "H -2.928 2.875 0.527", "H -3.697 1.789 1.498", "H -0.220 -0.484 -1.210", "H 0.484 -0.837 0.462", "H -0.042 -3.294 -0.885", "H -2.239 -2.565 -1.546", "H -1.737 -2.895 0.795", "H 1.774 0.288 -3.441", "H 1.703 0.339 -1.872", "H -2.299 2.495 1.994", "H 3.525 -1.343 -0.487", "H -1.243 -0.833 2.084", "H 0.410 1.497 -0.108", "H 2.357 -1.617 -2.197", "H 2.276 -2.939 -1.388", "H 0.281 2.368 1.839", "H 1.641 2.031 2.473"], "intermediate 7": ["N -2.344 0.132 -1.776", "Si -1.505 0.414 -0.313", "N -2.739 1.916 0.074", "O -0.262 1.506 -0.173", "N -0.290 -1.099 -0.706", "Si -0.925 -2.761 -0.499", "O 0.683 2.128 2.460", "O 3.126 1.058 1.769", "P 2.846 0.137 0.599", "O 1.995 -1.085 0.954", "O 4.328 -0.413 0.168", "O 2.270 0.866 -0.624", "O -2.002 -0.307 1.105", "O 0.086 -0.639 2.820", "O 1.606 -0.390 -2.897", "H -2.078 -0.564 -2.466", "H -3.126 0.694 -2.099", "H -2.719 2.654 -0.636", "H -3.714 1.614 0.168", "H 0.127 -0.971 -1.644", "H 0.544 -1.039 -0.071", "H -0.071 -3.674 -1.294", "H -2.318 -2.831 -0.982", "H -0.836 -3.105 0.933", "H 1.605 1.820 2.270", "H 0.242 2.039 1.589", "H -2.486 2.357 0.962", "H 4.291 -1.033 -0.578", "H -1.281 -0.518 1.754", "H 0.677 1.243 -0.392", "H 0.216 0.327 2.929", "H 0.815 -0.878 2.187", "H 1.322 0.306 -3.508", "H 1.918 0.094 -2.084"], "saddle 8": ["N 1.507 -2.735 0.175", "Si 0.699 -1.349 -0.348", "N 0.932 -1.639 -2.205", "O -0.939 -1.362 -0.349", "N 0.418 -0.910 2.106", "Si 1.834 -0.310 2.945", "O -0.534 0.768 -3.022", "O -2.245 3.330 0.357", "P -1.440 1.912 0.460", "O 0.054 2.232 0.357", "O -1.904 1.044 -0.720", "O -1.848 1.348 1.806", "O 1.431 0.108 -0.342", "O 0.826 3.119 -2.132", "O -2.937 -1.161 1.774", "H 1.618 -3.017 1.142", "H 0.033 -1.778 2.486", "H 0.444 -0.867 -2.700", "H 0.531 -2.521 -2.543", "H -1.380 -0.472 -0.517", "H -0.351 -0.229 2.090", "H 2.092 1.072 2.490", "H 1.665 -0.301 4.423", "H 2.987 -1.184 2.623", "H -1.092 0.918 -2.210", "H -1.151 0.790 -3.769", "H 1.886 -3.418 -0.476", "H 1.912 -1.618 -2.507", "H 0.931 0.923 -0.032", "H -2.050 3.814 -0.463", "H 0.578 2.884 -1.205", "H 0.440 2.377 -2.641", "H -2.619 -0.224 1.825", "H -2.324 -1.544 1.120"], "the products' complex": ["N -1.397 0.550 -2.005", "Si -0.570 -1.143 -1.555", "N 0.203 -2.925 -1.182", "O -1.590 -1.819 -2.693", "N 1.156 -1.419 2.125", "Si 2.486 -0.425 1.626", "O 0.944 -0.654 -1.998", "O -0.525 2.724 -0.469", "P -1.001 2.594 0.983", "O -0.019 3.095 2.013", "O -1.557 1.190 1.259", "O -2.280 3.622 1.136", "O -1.017 -1.059 0.028", "O -0.815 0.045 3.631", "O 1.666 1.944 -1.714", "H -1.072 1.366 -1.435", "H -2.413 0.501 -1.885", "H -0.480 -3.589 -0.800", "H 0.957 -2.858 -0.492", "H -1.545 -2.770 -2.862", "H 1.381 -2.326 2.537", "H 3.377 -0.220 2.796", "H 1.942 0.872 1.167", "H 3.316 -0.989 0.524", "H -3.006 3.399 0.532", "H -1.142 0.518 2.825", "H -1.240 0.790 -2.988", "H 0.614 -3.364 -2.012", "H -1.240 -0.169 0.442", "H 1.186 0.308 -1.949", "H -0.070 -0.489 3.266", "H 0.407 -1.532 1.433", "H 2.435 1.947 -1.125", "H 0.908 2.286 -1.159"], "saddle 9": ["N 0.462 -1.204 3.003", "Si -0.582 -0.582 1.536", "N -1.607 -1.926 1.509", "O 0.694 -0.424 0.543", "N -1.154 0.898 2.180", "Si -0.329 2.405 2.379", "O -0.793 -1.493 -2.565", "O 0.067 0.940 -3.469", "P 0.208 1.973 -2.212", "O -1.174 2.088 -1.564", "O 1.208 1.314 -1.235", "O 0.726 3.255 -2.818", "O 3.095 -0.259 -2.300", "O 1.547 -2.345 -1.282", "O -1.891 -0.108 -0.427", "H -0.094 -1.369 3.850", "H 0.954 -2.081 2.793", "H -1.555 -2.670 2.200", "H -2.308 -2.096 0.797", "H 0.801 0.299 -0.177", "H -2.163 0.927 2.335", "H -0.760 3.053 3.644", "H 1.126 2.122 2.436", "H -0.576 3.372 1.277", "H -0.237 0.037 -3.183", "H 0.024 -1.883 -2.176", "H -1.646 0.790 -0.843", "H 1.249 -1.812 -0.512", "H 3.046 -0.161 -3.262", "H 2.414 0.381 -1.944", "H 1.187 -0.524 3.258", "H 2.175 -1.730 -1.729", "H -1.272 -1.119 -1.790", "H -2.844 -0.068 -0.253"]}, "run_times": ["search by a learned potential (OrbMol-v2) plus a model of solvation (34 atoms): 1,150 s on 32 vCPUs (AMD EPYC).", "convergence of saddles, with the descents to their ends, by B3LYP-D4 in C-PCM water, in PySCF, 15 runs (34 atoms): 311 to 2,280 s each on 16 vCPUs (AMD EPYC).", "relaxation of the lowest candidates by B3LYP-D4 in C-PCM water, in PySCF, 10 runs (34 atoms): 53 to 900 s each on 16 vCPUs (AMD EPYC, Intel Xeon).", "vibrations by B3LYP-D4 in C-PCM water, in PySCF, 18 runs (34 atoms): 1,039 to 2,254 s each on 32 vCPUs (AMD EPYC, Intel Xeon).", "search by a learned potential (OrbMol-v2) plus a model of solvation, 3 runs (11 to 19 atoms): 59 to 856 s each on 16 vCPUs (AMD EPYC, Intel Xeon).", "relaxation of the lowest candidates by B3LYP-D4 in C-PCM water, in PySCF, 4 runs (3 to 15 atoms): 17 to 186 s each on 4 vCPUs (AMD EPYC).", "vibrations by B3LYP-D4 in C-PCM water, in PySCF, 2 runs (15 to 19 atoms): 123 to 264 s each on 16 vCPUs (AMD EPYC).", "relaxation of the lowest candidates by B3LYP-D4 in C-PCM water, in PySCF (19 atoms): 188 s on 8 vCPUs (AMD EPYC).", "search by a learned potential (OrbMol-v2) plus a model of solvation, 2 runs (3 to 7 atoms): 10 to 22 s each on 4 vCPUs (AMD EPYC).", "vibrations by B3LYP-D4 in C-PCM water, in PySCF, 3 runs (3 to 11 atoms): 7 to 155 s each on 4 vCPUs (AMD EPYC).", "def2-TZVPD single points in PySCF, in four functionals in SMD water, and in ωB97M-V also in C-PCM and a vacuum, 18 runs (34 atoms): 950 to 1,712 s each on 8 vCPUs (AMD EPYC, Intel Xeon).", "def2-TZVPD single points in PySCF, in four functionals in SMD water, and in ωB97M-V also in C-PCM and a vacuum, 5 runs (3 to 19 atoms): 18 to 377 s each on 4 vCPUs (AMD EPYC)."]}